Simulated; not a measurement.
{"formula": "Sr2ScTaO6", "space_group": "Fm-3m", "property": "band gap", "method": {"name": "HSE06, without phonons or spin–orbit coupling, but for the values that name the coupling", "program": "dft"}, "notes": ["The change that spin–orbit coupling makes to the gap is from HSE06 made self-consistent with it."], "caution": "The crystal's structure or ground state is in some doubt; see the notes after the results.", "values": {"band_gap_eV": 4.78, "gap_type": "direct", "valence_top_at": "Γ", "conduction_bottom_at": "Γ", "least_direct_gap_eV": 4.78, "band_gap_with_spin_orbit_eV": 4.71, "least_direct_gap_with_spin_orbit_eV": 4.71}, "structure": {"cell": {"a": 8.093}, "sites": [["Sr", "8c", 0.25, 0.25, 0.25], ["Sc", "4a", 0, 0, 0], ["Ta", "4b", 0.5, 0.5, 0.5], ["O", "24e", 0.2558, 0, 0]], "relaxed_in": "r²SCAN", "starting_structure": "a guess, made by putting other elements into a known structure and scaling its cell"}, "ground_state": {"method": "r²SCAN", "program": "dft", "energy_above_hull_meV_per_atom": 20, "band_gap_eV": 3.73, "band_gap_with_spin_orbit_eV": 3.65, "magnetic_order": "none"}, "notes_on_the_results": {"notes": ["The remaining notes are on the crystal's structure and ground state.", "The crystal lies 20 meV per atom above another structure of this formula, one from the Materials Project in space group P2_1/c."], "on_the_method": {"known_error": "In our tests on 35 oxides of early transition metals to which it gave over 4 eV, HSE06's gap was always wider than the measured one, mostly an edge of absorption, by 1.0 eV on average."}}, "run_times": {"this_property": ["HSE06 single point, 2 runs (10 atoms): 6 s (3×3×3 k-mesh) and 12 s (4×4×4 k-mesh) on 16 vCPUs (AMD EPYC).", "HSE06+SOC single point (10 atoms, 3×3×3 k-mesh): 19 s on 16 vCPUs (AMD EPYC).", "Together these used 9.9 vCPU-minutes."]}}